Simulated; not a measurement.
{"material": "amorphous SiO₂/largely crystalline HfO₂ with an oxide layer of 50% Mg and 50% Nb", "family": "dipole layers between amorphous silica and largely crystalline hafnia", "design": {"dopant": "Nb", "codopant": "Mg", "share": 50}, "added_cations_1e14_per_cm2": {"Mg": 3.63, "Nb": 3.63}, "method": "Learned potentials made this structure. NEP89 quenched the two films, and PET-MAD relaxed them, and then, with every mass set to 25 u, melted the middle of the stack at 5000 K, held it at 3200 K for 4.5 ps, cooled it to 1400 K in 9 ps and then to 100 K, and relaxed it. r²SCAN at 500 eV (PAW, Γ point, dipole correction) then relaxed it for up to 12 steps, towards 0.12 eV/Å. Atoms tagged 0 stayed where the potentials put them, and those tagged 2 moved as one body. The undoped stacks' and crystalline oxides' values were calculated beforehand in the DFT code, with the same PAW files. A threshold shift is the vacuum step of a blank, which is the same stack with a layer of HfO₂, less this stack's.", "check_against_measurements": "This method missed its check: for six elements, differences between mean shifts were 0.32 V off, where 0.25 was allowed and predicting no change gives 0.44. That supports a large change's direction, and not its size. The other quantities are unchecked. No measured shift was compared for Nb.", "limits": "There is no silicon channel, gate metal or fixed charge, and the layer was put at the interface by hand. The potentials have no explicit long-range electrostatics. PET-MAD's energies favour large dipoles more than r²SCAN's do, so it probably exaggerates differences between layers. The slab's free faces can set its gap. The melt's height is fixed by an assumed volume for each oxide, which the added thickness mostly repeats.", "note": "This is one small glass. Its step scatters from glass to glass by 0.6 to 1.2 V, depending on the layer, so only the mean of many is a prediction. A state's shares are as the DFT code divides it among the atoms, and another division would give other shares.", "zero_of_the_shifts": "The blank only adds HfO₂ to HfO₂, which should shift nothing, yet its vacuum step lies 0.26 ± 0.05 V from that of the stack with no layer, for an unknown cause. So the zero of these shifts is unsure by about that much, and those from the blank were mostly more negative than the measured ones. This layer's mean shift is negative from the blank and positive from the stack with no layer, so the calculation doesn't show which way it moves a threshold.", "threshold_shift_of_all_cells_V": {"mean": -0.062, "standard_error": 0.082, "cells": 128, "mean_from_the_stack_with_no_layer": 0.203}, "r2SCAN": {"vacuum_step_hafnia_less_silica_eV": -1.326, "slab_gap_eV": 2.364, "highest_filled_state_shares": {"O": 0.95, "Si": 0.02, "Hf": 0.0, "Mg": 0.02, "Nb": 0.0}, "lowest_empty_state_shares": {"O": 0.3, "Si": 0.0, "Hf": 0.04, "Mg": 0.0, "Nb": 0.66}, "threshold_shift_V": 0.41, "largest_force_left_eV_per_angstrom": 0.097, "dopants": {"Mg": {"effective_coordination_number": 4.33, "oxygen_bond_angstrom": 1.997, "share_of_its_oxygens_on_Si": 0.4, "share_of_its_oxygens_on_Hf": 0.6}, "Nb": {"effective_coordination_number": 4.87, "oxygen_bond_angstrom": 1.927, "share_of_its_oxygens_on_Si": 0.25, "share_of_its_oxygens_on_Hf": 0.44}}, "Si_O_Si_bridges": 41, "oxygens_on_one_Si": 14, "O_O_bonds": 0}, "structure_from_the_learned_potentials": {"cell_angstrom": [10.5, 10.5, 30.0], "elements": "O O O O O O O O O O Si O O Si O Si O Si Si Si O O Si O Si Si O O O O O O O O O Si Si Si Si O O O O Si Si Si Si O O O O O O Si O Si Si Si O Si Si O O O Si O O O O O O O O O Hf O O Hf O O O O Hf Hf O Hf Hf O O O O O O O Hf Hf Hf O O O Hf O O O O Hf O O O O O Hf Hf O O O O Hf O O O Hf Hf O O Hf Hf O O O Hf O Hf O O Hf Hf O Hf O Hf O O O O O O O Mg O O Mg Nb O O Mg O Nb O O Nb O Nb O Mg O", "tags": "1111110101100110011011001100011111101000000011001010110101000101010000002122121222221111211211111221122111122212122222112121221122222111112122111111111111111111111111", "positions_angstrom": [[6.315, 6.419, 13.639], [5.845, 8.95, 13.077], [9.425, 9.919, 11.314], [0.779, 1.044, 10.874], [9.909, 3.548, 10.736], [10.029, 3.252, 16.571], [4.453, 9.65, 7.245], [7.811, 10.058, 18.541], [8.537, 1.467, 6.796], [0.713, 0.066, 13.298], [2.628, 4.958, 11.777], [7.376, 3.233, 5.483], [0.946, 4.693, 7.485], [4.587, 8.263, 17.75], [5.666, 0.135, 11.066], [6.876, 3.673, 9.407], [5.668, 2.308, 7.008], [5.461, 10.428, 12.656], [0.802, 2.691, 10.772], [7.638, 4.477, 6.524], [7.582, 4.657, 10.464], [6.974, 2.112, 9.887], [7.037, 1.801, 6.269], [3.736, 7.984, 9.304], [9.766, 6.796, 15.819], [10.341, 10.358, 10.071], [4.227, 7.091, 6.897], [0.634, 2.072, 7.077], [2.06, 8.692, 7.378], [8.751, 9.925, 13.828], [3.698, 4.594, 12.969], [3.416, 5.56, 10.466], [6.512, 0.872, 13.476], [10.382, 5.862, 16.995], [1.52, 6.004, 12.337], [10.15, 5.696, 7.509], [7.602, 0.33, 14.536], [1.544, 3.213, 7.814], [5.978, 0.838, 9.656], [6.539, 0.26, 5.892], [0.088, 8.867, 9.211], [5.784, 6.479, 8.874], [7.687, 3.846, 8.022], [4.573, 2.698, 8.134], [5.262, 7.406, 13.001], [4.55, 6.737, 10.006], [0.469, 8.68, 7.629], [9.09, 5.178, 6.384], [5.225, 7.169, 11.367], [5.279, 3.87, 9.049], [3.813, 7.421, 13.693], [10.352, 9.984, 6.853], [1.842, 3.499, 11.738], [9.951, 9.638, 12.824], [9.738, 0.863, 8.984], [0.067, 6.553, 12.789], [5.798, 6.813, 7.267], [9.177, 5.002, 10.453], [4.536, 1.378, 9.09], [9.944, 0.983, 7.383], [3.575, 8.362, 7.715], [0.054, 8.158, 12.783], [6.461, 5.6, 6.438], [6.055, 7.738, 17.238], [6.073, 9.755, 7.108], [3.92, 0.304, 13.133], [9.519, 5.755, 9.002], [6.605, 8.215, 6.956], [3.15, 3.108, 7.474], [6.627, 10.364, 8.524], [1.504, 2.949, 9.402], [10.481, 7.232, 7.112], [4.695, 1.35, 22.699], [1.405, 2.601, 18.619], [1.192, 8.071, 24.089], [1.19, 9.325, 22.506], [1.518, 10.244, 18.665], [6.441, 5.486, 22.988], [8.324, 1.614, 15.246], [1.195, 6.6, 22.701], [6.441, 4.112, 24.459], [8.189, 9.327, 22.506], [9.942, 5.488, 22.989], [4.694, 2.819, 24.09], [6.395, 10.448, 20.776], [1.204, 3.712, 20.44], [6.55, 6.326, 19.19], [8.242, 5.091, 18.996], [8.192, 6.602, 22.699], [10.04, 8.373, 16.322], [10.033, 2.683, 20.646], [1.195, 4.074, 22.509], [6.46, 7.904, 20.483], [1.281, 5.112, 18.887], [2.782, 1.234, 19.156], [10.004, 6.407, 19.153], [1.233, 4.113, 17.119], [2.944, 1.672, 24.516], [2.942, 4.113, 24.467], [6.329, 1.859, 17.112], [8.375, 3.647, 20.423], [9.937, 1.673, 24.516], [2.944, 6.923, 24.517], [8.287, 7.56, 18.709], [4.463, 7.204, 19.032], [4.578, 8.884, 20.526], [3.314, 8.041, 16.81], [6.442, 9.363, 24.464], [8.193, 1.355, 22.69], [4.692, 6.602, 22.697], [6.535, 2.649, 20.509], [9.94, 0.237, 22.99], [4.696, 3.753, 20.431], [6.441, 6.921, 24.516], [9.942, 6.923, 24.515], [4.698, 9.326, 22.504], [4.689, 4.074, 22.508], [2.942, 0.237, 22.989], [2.803, 8.022, 20.792], [1.106, 7.695, 18.778], [1.191, 1.35, 22.706], [6.538, 1.152, 19.099], [4.694, 8.071, 24.088], [10.043, 5.214, 20.831], [2.942, 9.364, 24.458], [8.192, 2.821, 24.085], [7.935, 8.682, 16.948], [8.24, 2.312, 18.636], [8.192, 4.079, 22.503], [6.447, 1.67, 24.513], [8.191, 8.072, 24.09], [9.941, 4.115, 24.46], [6.444, 0.234, 22.988], [3.094, 5.117, 20.807], [10.232, 6.242, 14.362], [1.084, 9.13, 20.352], [8.258, 9.103, 20.376], [6.286, 5.232, 20.86], [1.192, 2.823, 24.093], [3.2, 3.265, 16.901], [2.943, 5.485, 22.993], [9.937, 9.364, 24.461], [9.882, 10.338, 20.834], [2.932, 2.604, 20.683], [3.037, 0.011, 20.791], [4.636, 2.121, 18.84], [4.685, 5.162, 15.821], [2.198, 2.413, 14.453], [1.445, 8.963, 17.154], [9.894, 7.861, 20.597], [7.087, 4.167, 16.397], [6.573, 5.806, 15.349], [8.247, 2.754, 16.752], [2.128, 5.092, 15.498], [9.502, 5.968, 11.712], [2.639, 6.536, 19.533], [4.648, 9.715, 18.558], [3.472, 3.889, 14.692], [2.192, 10.269, 15.698], [8.143, 6.856, 15.921], [5.106, 3.374, 17.018], [4.923, 2.797, 15.103], [2.312, 0.569, 14.123], [5.296, 4.635, 18.554], [3.402, 6.719, 15.372], [7.038, 9.912, 15.726]]}, "structure_after_r2SCAN": {"cell_angstrom": [10.5, 10.5, 30.0], "elements": "O O O O O O O O O O Si O O Si O Si O Si Si Si O O Si O Si Si O O O O O O O O O Si Si Si Si O O O O Si Si Si Si O O O O O O Si O Si Si Si O Si Si O O O Si O O O O O O O O O Hf O O Hf O O O O Hf Hf O Hf Hf O O O O O O O Hf Hf Hf O O O Hf O O O O Hf O O O O O Hf Hf O O O O Hf O O O Hf Hf O O Hf Hf O O O Hf O Hf O O Hf Hf O Hf O Hf O O O O O O O Mg O O Mg Nb O O Mg O Nb O O Nb O Nb O Mg O", "tags": "1111110101100110011011001100011111101000000011001010110101000101010000002122121222221111211211111221122111122212122222112121221122222111112122111111111111111111111111", "positions_angstrom": [[6.496, 6.254, 13.539], [6.072, 8.798, 13.007], [9.494, 9.885, 11.336], [0.822, 1.004, 10.845], [9.914, 3.488, 10.71], [10.363, 3.004, 16.498], [4.453, 9.65, 7.245], [8.174, 9.811, 18.461], [8.537, 1.467, 6.796], [0.9, -0.076, 13.249], [2.746, 4.837, 11.732], [7.376, 3.233, 5.483], [0.946, 4.693, 7.485], [4.947, 8.02, 17.676], [5.753, 0.088, 11.056], [6.876, 3.673, 9.407], [5.668, 2.308, 7.008], [5.662, 10.282, 12.638], [0.818, 2.65, 10.769], [7.638, 4.477, 6.524], [7.605, 4.642, 10.467], [6.968, 2.114, 9.883], [7.037, 1.801, 6.269], [3.736, 7.984, 9.304], [10.064, 6.568, 15.764], [10.357, 10.347, 10.06], [4.227, 7.091, 6.897], [0.634, 2.072, 7.077], [2.06, 8.692, 7.378], [8.954, 9.678, 13.852], [3.859, 4.425, 12.875], [3.471, 5.476, 10.401], [6.741, 0.685, 13.465], [10.704, 5.619, 16.912], [1.694, 5.936, 12.265], [10.15, 5.696, 7.509], [7.819, 0.122, 14.528], [1.544, 3.213, 7.814], [5.978, 0.838, 9.656], [6.539, 0.26, 5.892], [0.088, 8.867, 9.211], [5.784, 6.479, 8.874], [7.687, 3.846, 8.022], [4.573, 2.698, 8.134], [5.435, 7.275, 12.962], [4.55, 6.708, 9.984], [0.469, 8.68, 7.629], [9.09, 5.178, 6.384], [5.25, 7.092, 11.34], [5.279, 3.87, 9.049], [4.021, 7.307, 13.714], [10.352, 9.984, 6.853], [1.88, 3.421, 11.74], [10.122, 9.511, 12.786], [9.738, 0.863, 8.984], [0.243, 6.444, 12.719], [5.798, 6.813, 7.267], [9.206, 4.955, 10.437], [4.536, 1.378, 9.09], [9.944, 0.983, 7.383], [3.575, 8.362, 7.715], [0.227, 8.042, 12.678], [6.461, 5.6, 6.438], [6.402, 7.482, 17.153], [6.073, 9.755, 7.108], [4.126, 0.124, 13.141], [9.519, 5.755, 9.002], [6.605, 8.215, 6.956], [3.15, 3.108, 7.474], [6.627, 10.364, 8.524], [1.504, 2.949, 9.402], [10.481, 7.232, 7.112], [5.086, 1.058, 22.618], [1.805, 2.348, 18.525], [1.584, 7.78, 24.007], [1.582, 9.033, 22.424], [1.898, 9.975, 18.621], [6.833, 5.195, 22.907], [8.612, 1.397, 15.179], [1.586, 6.308, 22.619], [6.832, 3.82, 24.377], [8.58, 9.035, 22.424], [10.334, 5.197, 22.907], [5.086, 2.528, 24.009], [6.785, 10.182, 20.693], [1.563, 3.436, 20.352], [6.918, 6.067, 19.11], [8.608, 4.824, 18.903], [8.583, 6.311, 22.617], [10.348, 8.134, 16.274], [10.395, 2.408, 20.55], [1.587, 3.782, 22.427], [6.838, 7.629, 20.412], [1.631, 4.85, 18.8], [3.166, 0.965, 19.102], [10.358, 6.143, 19.072], [1.568, 3.855, 17.039], [3.336, 1.38, 24.435], [3.333, 3.821, 24.385], [6.664, 1.649, 17.021], [8.737, 3.379, 20.338], [10.329, 1.382, 24.434], [3.336, 6.632, 24.435], [8.646, 7.314, 18.624], [4.839, 6.956, 18.956], [4.953, 8.611, 20.453], [3.644, 7.807, 16.78], [6.833, 9.072, 24.382], [8.584, 1.063, 22.608], [5.084, 6.31, 22.616], [6.894, 2.374, 20.428], [10.331, -0.054, 22.908], [5.06, 3.477, 20.353], [6.832, 6.629, 24.434], [10.334, 6.631, 24.433], [5.09, 9.034, 22.422], [5.081, 3.783, 22.426], [3.333, -0.054, 22.907], [3.182, 7.74, 20.714], [1.467, 7.425, 18.703], [1.583, 1.058, 22.624], [6.891, 0.896, 19.01], [5.085, 7.779, 24.007], [10.417, 4.934, 20.744], [3.334, 9.072, 24.376], [8.584, 2.53, 24.003], [8.251, 8.452, 16.873], [8.581, 2.061, 18.546], [8.584, 3.787, 22.421], [6.838, 1.378, 24.432], [8.583, 7.78, 24.008], [10.332, 3.823, 24.378], [6.836, -0.057, 22.906], [3.478, 4.845, 20.713], [10.507, 6.074, 14.288], [1.458, 8.841, 20.28], [8.632, 8.841, 20.291], [6.677, 4.952, 20.77], [1.584, 2.531, 24.011], [3.557, 3.022, 16.808], [3.335, 5.193, 22.912], [10.329, 9.073, 24.379], [10.263, 10.055, 20.754], [3.291, 2.323, 20.625], [3.45, -0.263, 20.725], [4.985, 1.876, 18.751], [5.001, 4.951, 15.763], [2.48, 2.208, 14.446], [1.769, 8.713, 17.098], [10.258, 7.578, 20.52], [7.43, 3.966, 16.3], [6.876, 5.594, 15.222], [8.571, 2.544, 16.673], [2.456, 4.866, 15.453], [9.621, 5.874, 11.702], [3.014, 6.268, 19.441], [5.03, 9.472, 18.482], [3.78, 3.669, 14.603], [2.423, 10.034, 15.652], [8.444, 6.62, 15.841], [5.442, 3.162, 16.925], [5.274, 2.634, 14.97], [2.514, 0.365, 14.096], [5.65, 4.388, 18.469], [3.702, 6.485, 15.354], [7.269, 9.714, 15.733]]}, "run_times": ["melt and quench of 2 cells with the learned potential PET-MAD, 64 runs (166 atoms): 3,460 to 5,289 s each on 4 vCPUs (AMD EPYC).", "r²SCAN relaxation, 128 runs (166 atoms): 103 to 1,461 s each on 16 vCPUs (AMD EPYC, Intel Xeon).", "HSE06 single point, 4 runs (166 atoms): 423 to 511 s each on 16 vCPUs (AMD EPYC)."]}